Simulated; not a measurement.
{"subject": "Diffusion of Ta along the Σ9 (114)[1-10] symmetric tilt boundary of Cu (fcc)", "series": ["Solutes and the host's own atoms diffusing along the Σ9 (114)[1-10] symmetric tilt boundary of Cu (fcc), in which the moving element changes", "Diffusion of Ta along grain boundaries of Cu (fcc), in which the boundary changes", "Diffusion of Ta along the Σ9 (114)[1-10] symmetric tilt boundary of metals, in which the host changes"], "method": "Plane-wave PAW r²SCAN, at a cutoff of 450 eV, with no spin–orbit coupling, zero-point energy, tunnelling or entropy. The periodic cell has 216 sites and one defect, 10.1 Å from its images. Its size is fixed, as are the atoms at its second boundary, 11.5 Å away. The perfect crystal's cell has 108 sites, and meshes that are about as dense. A learned potential proposed the defect's forms and the hops between them, some of several atoms at once, within about 4.5 Å of the boundary. An optimiser of ours then relaxed on r²SCAN's forces the forms that might be lowest, and the forms and saddles of the lowest routes, aiming at 0.03 eV/Å, on 4 k-points and with a Gaussian smearing of 0.25 eV. It passed by those of the host's hops that the potential, corrected by the case's DFT results, put about 0.3 eV or more under their route's top. Hops in which atoms pass from site to site in a ring round the cell were left out. Each relaxed hop was traced from end to end, in steps that move no atom by more than about 1 Å, so a short one may have no points but its ends and its top. No frequencies were calculated. Each energy is a single point on 24 k-points, with a search for lower electronic states, extrapolated from a smearing of 0.15 eV. There the program solves a few k-points and interpolates to the rest, and the search's trials take a coarser mesh. The other methods are such single points on r²SCAN's deciding structures, on 24 k-points, scaled to their own volume of Cu: PBEsol (360 eV, lengths × 0.9964) and RPBE (360 eV, lengths × 1.0269). Lengths, charges and moments are r²SCAN's. A route is a chain of hops that carries Ta on without end, at least partly along the named direction, and its migration barrier is its highest point over that defect's lowest form. A guest and its vacancy or extra atom travel together, within about half the cell's width, so routes on which they part are left out. Each activation energy counts from the lowest state in its own cell, so where the boundary binds the mover it can have a higher one than the crystal and still carry more. An activation energy adds the cost of forming that defect from the lowest state of Ta in the same cell, with the host's atoms taken from or given to the perfect crystal.", "known_errors": "In random cases without a gap, a second search, twice as hard and on another potential, changed the easiest direction's value by 0.03 eV on average (2% of the mean value), and by over 0.1 eV in 4 of 32, and the other direction's by 0.02 eV on average (1% of the mean value), and by over 0.1 eV in 3 of 32. In tests, mostly of metals' grain boundaries, a new search in a cell of about twice the area changed the easiest direction's value by 0.15 eV on average (8% of the mean value), and by over 0.1 eV in 7 of 12, and the other direction's by 0.13 eV on average (6% of the mean value), and by over 0.1 eV in 3 of 11. One ordered boundary or interface at 0 K isn't a real one, which is more disordered and has many routes.", "lab_check": "This sort missed its lab check, of activation energies in metals. Differences between guests in one metal were off by 0.41 eV, or 148% of their measured size. Differences between metals' self-diffusion were off by 0.50 eV, or 54% of their measured size. Most guests' measurements are of the triple product, which includes segregation, and were compared with the route's top over the guest in the perfect crystal. The median of three of our higher-energy boundaries stood for a polycrystal. Each was taken in its easiest direction, though a real polycrystal needs the harder ones too.", "clean_boundary": {"method": "r²SCAN", "crystal": "fcc", "sigma": 9, "disorientation_deg": 38.94, "energy_J_m2": 0.664, "excess_volume_A": 0.12, "work_of_separation_J_m2": 3.12, "roomiest_hole_radius_A": 1.9, "roomiest_hole_radius_in_the_bulk_A": 1.79, "repeat_in_coincidence_cells": 1, "found_by": "A search of 12,279 trials on interatomic potentials, ranked by the learned PET-MAD, varied the grains' slide, the boundary's number of atoms and its repeat, at the crystal's composition. r²SCAN relaxed the lowest candidates, and this is the lowest of those that ended soundly, or the simplest that ties with it."}, "doubts": ["Some of these results are doubtful; see the notes after them."], "in_the_perfect_crystal": [{"defect": "Ta on a site", "searched": {"PET-MAD": {"starts": 5, "forms": 1}, "r²SCAN": {"forms": 1}}, "forms": [{"form": "A", "Ta": {"neighbours_A": {"Cu": [2.59, 2.59, 2.59, 2.59, 2.59, 2.59, 2.59, 2.59, 2.59, 2.59, 2.59, 2.59]}, "next_atom_beyond_those_A": 3.57, "Voronoi_volume_A3": 12.3, "from_the_nearest_Cu_site_A": 0.0, "Bader_charge_e": 1.18, "moment_muB": 0.0}, "over_the_lowest_form_eV": {"r²SCAN": 0.0}}], "lowest_form_over_the_lowest_state_of_Ta_here_eV": {"r²SCAN": 0.0, "PBEsol": 0.0, "RPBE": 0.0}}, {"defect": "Ta in place of Cu, with one Cu vacancy", "searched": {"PET-MAD": {"starts": 20, "forms": 6, "paths": 8}, "r²SCAN": {"forms": 6, "paths": 2}}, "forms": [{"form": "A", "Ta": {"neighbours_A": {"Cu": [2.59, 2.59, 2.59, 2.59, 2.59, 2.59, 2.59, 2.59, 2.6, 2.6, 2.6, 2.6]}, "next_atom_beyond_those_A": 3.57, "Voronoi_volume_A3": 12.3, "from_the_nearest_Cu_site_A": 0.01, "Bader_charge_e": 1.18, "moment_muB": 0.0}, "emptiest_Cu_site_before_it_was_emptied": {"neighbours_A": {"Cu": [2.53, 2.53, 2.53, 2.53, 2.53, 2.53, 2.53, 2.53, 2.53, 2.53, 2.53, 2.53]}, "next_atom_beyond_those_A": 3.58, "Voronoi_volume_A3": 11.4}, "nearest_atom_to_that_site_now_A": 2.48, "Ta_to_that_A": 6.68, "over_the_lowest_form_eV": {"r²SCAN": 0.0}}, {"form": "B", "Ta": {"neighbours_A": {"Cu": [2.55, 2.55, 2.55, 2.55, 2.58, 2.58, 2.64, 2.64, 2.64, 2.64, 2.67]}, "next_atom_beyond_those_A": 3.39, "Voronoi_volume_A3": 13.5, "from_the_nearest_Cu_site_A": 0.16, "Bader_charge_e": 1.19, "moment_muB": 0.0}, "emptiest_Cu_site_before_it_was_emptied": {"neighbours_A": {"Cu": [2.53, 2.53, 2.53, 2.53, 2.53, 2.53, 2.53, 2.53, 2.53, 2.53, 2.53, 2.53]}, "next_atom_beyond_those_A": 3.58, "Voronoi_volume_A3": 11.4}, "nearest_atom_to_that_site_now_A": 2.36, "Ta_to_that_A": 2.36, "over_the_lowest_form_eV": {"r²SCAN": 0.01}}, {"form": "C", "Ta": {"neighbours_A": {"Cu": [2.58, 2.58, 2.58, 2.58, 2.59, 2.59, 2.6, 2.6, 2.6, 2.6, 2.61, 2.62]}, "next_atom_beyond_those_A": 3.55, "Voronoi_volume_A3": 12.3, "from_the_nearest_Cu_site_A": 0.03, "Bader_charge_e": 1.18, "moment_muB": 0.0}, "emptiest_Cu_site_before_it_was_emptied": {"neighbours_A": {"Cu": [2.53, 2.53, 2.53, 2.53, 2.53, 2.53, 2.53, 2.53, 2.53, 2.53, 2.53, 2.53]}, "next_atom_beyond_those_A": 3.58, "Voronoi_volume_A3": 11.4}, "nearest_atom_to_that_site_now_A": 2.41, "Ta_to_that_A": 5.03, "over_the_lowest_form_eV": {"r²SCAN": 0.02}}, {"form": "D", "Ta": {"neighbours_A": {"Cu": [2.58, 2.58, 2.58, 2.59, 2.59, 2.59, 2.59, 2.59, 2.59, 2.59, 2.59, 2.59]}, "next_atom_beyond_those_A": 3.57, "Voronoi_volume_A3": 12.2, "from_the_nearest_Cu_site_A": 0.0, "Bader_charge_e": 1.17, "moment_muB": 0.0}, "emptiest_Cu_site_before_it_was_emptied": {"neighbours_A": {"Cu": [2.53, 2.53, 2.53, 2.53, 2.53, 2.53, 2.53, 2.53, 2.53, 2.53, 2.53, 2.53]}, "next_atom_beyond_those_A": 3.58, "Voronoi_volume_A3": 11.4}, "nearest_atom_to_that_site_now_A": 2.48, "Ta_to_that_A": 3.58, "over_the_lowest_form_eV": {"r²SCAN": 0.06}}], "lowest_form_over_the_lowest_state_of_Ta_here_eV": {"r²SCAN": 1.12, "PBEsol": 1.22, "RPBE": 0.97}, "main_hops": [{"hop": 1, "between_forms": ["B", "B"], "atoms_that_move_A": [["Ta", 2.2]], "Ta_at_the_top": {"neighbours_A": {"Cu": [2.45, 2.45, 2.45, 2.45, 2.75, 2.75, 2.75, 2.75]}, "next_atom_beyond_those_A": 3.27, "Voronoi_volume_A3": 15.1, "Bader_charge_e": 1.21, "moment_muB": 0.0}, "top_over_its_two_ends_eV": {"r²SCAN": [0.76, 0.76]}, "top_over_the_lowest_form_eV": {"r²SCAN": 0.77}}], "lowest_route_in_any_direction": {"hops_in_a_repeat": 5, "repeat_A": 2.53, "highest_hop": 1, "migration_barrier_eV": {"r²SCAN": 0.77, "PBEsol": 0.75, "RPBE": 0.79}}}, {"defect": "Ta as an interstitial, or on a site beside an interstitial Cu atom", "not_calculated": "The learned potential put this defect's forms, and any routes that it found, over 1 eV above another's."}], "at_the_boundary": [{"defect": "Ta on a site", "searched": {"PET-MAD": {"starts": 27, "forms": 11}, "r²SCAN": {"forms": 1}}, "forms": [{"form": "A", "Ta": {"height_A": 1.99, "neighbours_A": {"Cu": [2.59, 2.59, 2.67, 2.68, 2.7, 2.7, 2.71, 2.71, 2.71, 2.71, 2.72, 2.72, 2.73]}, "next_atom_beyond_those_A": 3.63, "Voronoi_volume_A3": 13.4, "from_the_nearest_Cu_site_A": 0.03, "Bader_charge_e": 1.21, "moment_muB": 0.0}, "over_the_lowest_form_eV": {"r²SCAN": 0.0}}], "lowest_form_over_the_lowest_state_of_Ta_here_eV": {"r²SCAN": 0.0, "PBEsol": 0.0, "RPBE": 0.0}}, {"defect": "Ta in place of Cu, with one Cu vacancy", "searched": {"PET-MAD": {"starts": 275, "forms": 262, "paths": 435}, "r²SCAN": {"forms": 24, "paths": 18, "further_tops_looked_at": 15}}, "forms": [{"form": "A", "Ta": {"height_A": 1.98, "neighbours_A": {"Cu": [2.58, 2.59, 2.68, 2.7, 2.7, 2.7, 2.7, 2.71, 2.71, 2.71, 2.72, 2.72, 2.72]}, "next_atom_beyond_those_A": 3.62, "Voronoi_volume_A3": 13.4, "from_the_nearest_Cu_site_A": 0.04, "Bader_charge_e": 1.21, "moment_muB": 0.0}, "emptiest_Cu_site_before_it_was_emptied": {"height_A": 0.6, "neighbours_A": {"Cu": [2.43, 2.43, 2.44, 2.46, 2.47, 2.47, 2.53, 2.53, 2.53, 2.53, 2.74]}, "next_atom_beyond_those_A": 3.39, "Voronoi_volume_A3": 11.6}, "nearest_atom_to_that_site_now_A": 2.31, "Ta_to_that_A": 4.95, "over_the_lowest_form_eV": {"r²SCAN": 0.0}}, {"form": "B", "Ta": {"height_A": 1.99, "neighbours_A": {"Cu": [2.58, 2.59, 2.67, 2.68, 2.7, 2.71, 2.71, 2.71, 2.71, 2.71, 2.72, 2.73, 2.74]}, "next_atom_beyond_those_A": 3.6, "Voronoi_volume_A3": 13.4, "from_the_nearest_Cu_site_A": 0.06, "Bader_charge_e": 1.21, "moment_muB": 0.0}, "emptiest_Cu_site_before_it_was_emptied": {"height_A": 2.15, "neighbours_A": {"Cu": [2.44, 2.44, 2.45, 2.49, 2.49, 2.51, 2.51, 2.53, 2.53, 2.53, 2.53]}, "next_atom_beyond_those_A": 3.38, "Voronoi_volume_A3": 11.5}, "nearest_atom_to_that_site_now_A": 2.27, "Ta_to_that_A": 4.39, "over_the_lowest_form_eV": {"r²SCAN": 0.06}}, {"form": "C", "Ta": {"height_A": 1.97, "neighbours_A": {"Cu": [2.59, 2.59, 2.67, 2.68, 2.69, 2.69, 2.71, 2.71, 2.71, 2.71, 2.73, 2.73, 2.73]}, "next_atom_beyond_those_A": 3.63, "Voronoi_volume_A3": 13.4, "from_the_nearest_Cu_site_A": 0.04, "Bader_charge_e": 1.21, "moment_muB": 0.0}, "emptiest_Cu_site_before_it_was_emptied": {"height_A": 2.15, "neighbours_A": {"Cu": [2.44, 2.44, 2.45, 2.49, 2.49, 2.51, 2.51, 2.53, 2.53, 2.53, 2.53]}, "next_atom_beyond_those_A": 3.38, "Voronoi_volume_A3": 11.5}, "nearest_atom_to_that_site_now_A": 2.36, "Ta_to_that_A": 4.26, "over_the_lowest_form_eV": {"r²SCAN": 0.06}}, {"form": "D", "Ta": {"height_A": 1.99, "neighbours_A": {"Cu": [2.66, 2.67, 2.67, 2.67, 2.67, 2.69, 2.7, 2.73, 2.75, 2.77, 2.78, 2.78]}, "next_atom_beyond_those_A": 3.44, "Voronoi_volume_A3": 15.3, "from_the_nearest_Cu_site_A": 0.21, "Bader_charge_e": 1.24, "moment_muB": 0.0}, "emptiest_Cu_site_before_it_was_emptied": {"height_A": 2.01, "neighbours_A": {"Cu": [2.53, 2.53, 2.62, 2.64, 2.65, 2.65, 2.65, 2.65, 2.66, 2.66, 2.68, 2.68, 2.74]}, "next_atom_beyond_those_A": 3.64, "Voronoi_volume_A3": 12.6}, "nearest_atom_to_that_site_now_A": 2.32, "Ta_to_that_A": 2.32, "over_the_lowest_form_eV": {"r²SCAN": 0.35}}, {"form": "E", "Ta": {"height_A": 1.48, "neighbours_A": {"Cu": [2.49, 2.52, 2.54, 2.54, 2.55, 2.56, 2.62, 2.62, 2.64, 2.65, 2.76]}, "next_atom_beyond_those_A": 3.4, "Voronoi_volume_A3": 13.3, "from_the_nearest_Cu_site_A": 0.16, "Bader_charge_e": 1.16, "moment_muB": 0.0}, "emptiest_Cu_site_before_it_was_emptied": {"height_A": 0.6, "neighbours_A": {"Cu": [2.43, 2.43, 2.44, 2.46, 2.47, 2.47, 2.53, 2.53, 2.53, 2.53, 2.74]}, "next_atom_beyond_those_A": 3.39, "Voronoi_volume_A3": 11.6}, "nearest_atom_to_that_site_now_A": 2.29, "Ta_to_that_A": 2.37, "over_the_lowest_form_eV": {"r²SCAN": 0.76}}, {"form": "F", "Ta": {"height_A": 0.76, "neighbours_A": {"Cu": [2.47, 2.49, 2.51, 2.56, 2.56, 2.58, 2.6, 2.7, 2.7, 2.93, 3.01, 3.08]}, "next_atom_beyond_those_A": 3.34, "Voronoi_volume_A3": 13.9, "from_the_nearest_Cu_site_A": 0.33, "Bader_charge_e": 1.22, "moment_muB": 0.0}, "emptiest_Cu_site_before_it_was_emptied": {"height_A": 1.58, "neighbours_A": {"Cu": [2.43, 2.43, 2.48, 2.48, 2.51, 2.51, 2.53, 2.53, 2.53, 2.53, 2.64, 2.68]}, "next_atom_beyond_those_A": 3.57, "Voronoi_volume_A3": 11.3}, "nearest_atom_to_that_site_now_A": 2.21, "Ta_to_that_A": 2.21, "over_the_lowest_form_eV": {"r²SCAN": 0.82}}], "main_hops": [{"hop": 1, "between_forms": ["D", "D"], "atoms_that_move_A": [["Ta", 2.12]], "Ta_at_the_top": {"height_A": 1.88, "neighbours_A": {"Cu": [2.54, 2.56, 2.6, 2.61, 2.83, 2.83, 2.84, 2.84, 2.84, 2.84]}, "next_atom_beyond_those_A": 3.36, "Voronoi_volume_A3": 16.7, "Bader_charge_e": 1.24, "moment_muB": 0.0}, "top_over_its_two_ends_eV": {"r²SCAN": [0.5, 0.5]}, "top_over_the_lowest_form_eV": {"r²SCAN": 0.85}}, {"hop": 2, "between_forms": ["one that isn't listed", "one that isn't listed"], "atoms_that_move_A": [["Ta", 2.04]], "Ta_at_the_top": {"height_A": 1.04, "neighbours_A": {"Cu": [2.48, 2.49, 2.5, 2.56, 2.63, 2.68, 2.74, 2.84, 3.09, 3.1]}, "next_atom_beyond_those_A": 3.15, "Voronoi_volume_A3": 15.1, "Bader_charge_e": 1.22, "moment_muB": 0.0}, "top_over_the_lowest_form_eV": {"r²SCAN": 1.23}}, {"hop": 3, "between_forms": ["E", "one that isn't listed"], "atoms_that_move_A": [["Cu", 2.16]], "Cu_at_the_top": {"height_A": 0.2, "neighbours_A": {"Cu": [2.32, 2.33, 2.47, 2.48, 2.56, 2.87], "Ta": [2.77]}, "next_atom_beyond_those_A": 2.93, "Voronoi_volume_A3": 14.7, "Bader_charge_e": 0.01, "moment_muB": 0.0}, "top_over_the_lowest_form_eV": {"r²SCAN": 1.24}}, {"hop": 4, "between_forms": ["one that isn't listed", "one that isn't listed"], "atoms_that_move_A": [["Cu", 2.57]], "Cu_at_the_top": {"height_A": 0.47, "neighbours_A": {"Cu": [2.31, 2.36, 2.39, 2.41, 2.5, 2.61, 2.8, 2.87], "Ta": [2.55]}, "next_atom_beyond_those_A": 3.16, "Voronoi_volume_A3": 13.8, "Bader_charge_e": -0.08, "moment_muB": 0.0}, "top_over_the_lowest_form_eV": {"r²SCAN": 1.25}}, {"hop": 5, "between_forms": ["E", "F"], "atoms_that_move_A": [["Ta", 2.06]], "Ta_at_the_top": {"height_A": 1.12, "neighbours_A": {"Cu": [2.44, 2.46, 2.47, 2.5, 2.6, 2.61, 2.75, 2.88, 2.98]}, "next_atom_beyond_those_A": 3.11, "Voronoi_volume_A3": 14.5, "Bader_charge_e": 1.19, "moment_muB": 0.0}, "top_over_its_two_ends_eV": {"r²SCAN": [0.52, 0.46]}, "top_over_the_lowest_form_eV": {"r²SCAN": 1.28}}], "lowest_route_along_[1-10]": {"hops_in_a_repeat": 5, "repeat_A": {"[1-10]": 2.53, "[22-1]": 0.0}, "highest_hop": 1, "migration_barrier_eV": {"r²SCAN": 0.85, "PBEsol": 0.83, "RPBE": 0.85}}, "lowest_route_along_[22-1]": {"hops_in_a_repeat": 34, "repeat_A": {"[1-10]": 2.53, "[22-1]": 10.73}, "highest_hop": 5, "migration_barrier_eV": {"r²SCAN": 1.28, "PBEsol": 1.25, "RPBE": 1.14}}}, {"defect": "Ta as an interstitial, or on a site beside an interstitial Cu atom", "searched": {"PET-MAD": {"starts": 168, "forms": 74, "paths": 642}, "r²SCAN": {"forms": 12, "paths": 10, "further_tops_looked_at": 6}}, "forms": [{"form": "A", "Ta": {"height_A": 1.97, "neighbours_A": {"Cu": [2.53, 2.56, 2.63, 2.68, 2.69, 2.71, 2.72, 2.72, 2.74, 2.75, 2.77, 2.82, 2.82]}, "next_atom_beyond_those_A": 3.55, "Voronoi_volume_A3": 13.6, "from_the_nearest_Cu_site_A": 0.05, "Bader_charge_e": 1.22, "moment_muB": 0.0}, "Cu_atom_farthest_off_a_site": {"height_A": 0.48, "neighbours_A": {"Cu": [2.18, 2.27, 2.27, 2.4, 2.4, 2.46, 2.52, 2.53, 2.65, 2.65, 2.89]}, "next_atom_beyond_those_A": 3.29, "Voronoi_volume_A3": 10.6, "from_the_nearest_Cu_site_A": 1.14}, "Ta_to_that_A": 5.06, "host_atoms_well_off_their_sites": 2, "over_the_lowest_form_eV": {"r²SCAN": 0.0}}, {"form": "B", "Ta": {"height_A": 2.05, "neighbours_A": {"Cu": [2.53, 2.54, 2.65, 2.68, 2.69, 2.69, 2.69, 2.7, 2.71, 2.71, 2.75, 2.76, 2.79]}, "next_atom_beyond_those_A": 3.58, "Voronoi_volume_A3": 13.3, "from_the_nearest_Cu_site_A": 0.04, "Bader_charge_e": 1.22, "moment_muB": 0.0}, "Cu_atom_farthest_off_a_site": {"height_A": 0.46, "neighbours_A": {"Cu": [2.18, 2.26, 2.26, 2.39, 2.4, 2.49, 2.49, 2.51, 2.7, 2.71, 2.87]}, "next_atom_beyond_those_A": 3.29, "Voronoi_volume_A3": 10.7, "from_the_nearest_Cu_site_A": 1.11}, "Ta_to_that_A": 6.15, "host_atoms_well_off_their_sites": 2, "over_the_lowest_form_eV": {"r²SCAN": 0.07}}, {"form": "C", "Ta": {"height_A": 2.15, "neighbours_A": {"Cu": [2.44, 2.54, 2.58, 2.59, 2.66, 2.66, 2.69, 2.75, 2.76, 2.8, 2.82, 2.86, 2.89]}, "next_atom_beyond_those_A": 3.32, "Voronoi_volume_A3": 13.3, "from_the_nearest_Cu_site_A": 0.3, "Bader_charge_e": 1.22, "moment_muB": 0.0}, "Cu_atom_farthest_off_a_site": {"height_A": 0.48, "neighbours_A": {"Cu": [2.17, 2.25, 2.28, 2.39, 2.44, 2.45, 2.46, 2.56, 2.58, 2.8, 2.86]}, "next_atom_beyond_those_A": 3.28, "Voronoi_volume_A3": 10.6, "from_the_nearest_Cu_site_A": 1.2}, "Ta_to_that_A": 3.85, "host_atoms_well_off_their_sites": 3, "over_the_lowest_form_eV": {"r²SCAN": 0.36}}, {"form": "D", "Ta": {"height_A": 1.19, "neighbours_A": {"Cu": [2.43, 2.49, 2.52, 2.53, 2.54, 2.54, 2.6, 2.61, 2.71, 2.73, 2.86, 2.86]}, "next_atom_beyond_those_A": 3.08, "Voronoi_volume_A3": 12.4, "from_the_nearest_Cu_site_A": 0.51, "Bader_charge_e": 1.17, "moment_muB": 0.0}, "Cu_atom_farthest_off_a_site": {"height_A": 0.95, "neighbours_A": {"Cu": [2.18, 2.2, 2.25, 2.35, 2.41, 2.5, 2.53, 2.6, 2.67]}, "next_atom_beyond_those_A": 2.96, "Voronoi_volume_A3": 10.7, "from_the_nearest_Cu_site_A": 1.22}, "Ta_to_that_A": 4.13, "host_atoms_well_off_their_sites": 2, "over_the_lowest_form_eV": {"r²SCAN": 0.8}}], "main_hops": [{"hop": 1, "between_forms": ["one that isn't listed", "one that isn't listed"], "atoms_that_move_A": [["Cu", 1.49], ["Cu", 1.49], ["Cu", 1.38], ["Cu", 1.38], ["Cu", 0.9], ["Cu", 0.9]], "Cu_at_the_top": {"height_A": 1.01, "neighbours_A": {"Cu": [2.25, 2.28, 2.38, 2.45, 2.47, 2.47, 2.48, 2.48, 2.51]}, "next_atom_beyond_those_A": 3.01, "Voronoi_volume_A3": 11.4, "Bader_charge_e": -0.09, "moment_muB": 0.0}, "top_over_the_lowest_form_eV": {"r²SCAN": 0.42}}, {"hop": 2, "between_forms": ["A", "C"], "atoms_that_move_A": [["Ta", 2.32], ["Cu", 2.32], ["Cu", 2.12], ["Cu", 1.77], ["Cu", 1.03], ["Cu", 0.89]], "Ta_at_the_top": {"height_A": 1.94, "neighbours_A": {"Cu": [2.46, 2.55, 2.58, 2.61, 2.65, 2.74, 2.74, 2.77, 2.81, 2.88, 2.89, 2.9, 3.09]}, "next_atom_beyond_those_A": 3.3, "Voronoi_volume_A3": 14.1, "Bader_charge_e": 1.26, "moment_muB": 0.0}, "top_over_its_two_ends_eV": {"r²SCAN": [0.5, 0.13]}, "top_over_the_lowest_form_eV": {"r²SCAN": 0.5}}, {"hop": 3, "between_forms": ["one that isn't listed", "one that isn't listed"], "atoms_that_move_A": [["Cu", 2.45], ["Ta", 1.16], ["Cu", 1.09]], "Ta_at_the_top": {"height_A": 0.68, "neighbours_A": {"Cu": [2.32, 2.41, 2.42, 2.45, 2.47, 2.6, 2.63, 2.65, 2.65, 2.68]}, "next_atom_beyond_those_A": 3.06, "Voronoi_volume_A3": 12.0, "Bader_charge_e": 1.11, "moment_muB": 0.0}, "top_over_the_lowest_form_eV": {"r²SCAN": 1.55}}, {"hop": 4, "between_forms": ["A", "one that isn't listed"], "atoms_that_move_A": [["Cu", 2.21], ["Ta", 1.87], ["Cu", 1.8], ["Cu", 1.17], ["Cu", 1.07]], "Ta_at_the_top": {"height_A": 0.71, "neighbours_A": {"Cu": [2.32, 2.41, 2.41, 2.46, 2.47, 2.6, 2.62, 2.65, 2.66, 2.68]}, "next_atom_beyond_those_A": 3.09, "Voronoi_volume_A3": 12.0, "Bader_charge_e": 1.1, "moment_muB": 0.0}, "top": "Its higher end, as no barrier was found between the two.", "top_over_the_lowest_form_eV": {"r²SCAN": 1.55}}, {"hop": 5, "between_forms": ["D", "A"], "atoms_that_move_A": [["Cu", 2.61], ["Cu", 2.36], ["Ta", 2.25], ["Cu", 1.95], ["Cu", 1.88], ["Cu", 1.22], ["Cu", 1.03], ["Cu", 0.83]], "Ta_at_the_top": {"height_A": 1.54, "neighbours_A": {"Cu": [2.35, 2.41, 2.42, 2.51, 2.57, 2.64, 2.66, 2.66, 2.7, 2.77]}, "next_atom_beyond_those_A": 3.11, "Voronoi_volume_A3": 12.6, "Bader_charge_e": 1.15, "moment_muB": 0.0}, "top_over_its_two_ends_eV": {"r²SCAN": [0.83, 1.63]}, "top_over_the_lowest_form_eV": {"r²SCAN": 1.63}}], "lowest_route_along_[1-10]": {"hops_in_a_repeat": 5, "repeat_A": {"[1-10]": 2.53, "[22-1]": 0.0}, "highest_hop": 2, "migration_barrier_eV": {"r²SCAN": 0.5, "PBEsol": 0.52, "RPBE": 0.46}}, "lowest_route_along_[22-1]": {"hops_in_a_repeat": 16, "repeat_A": {"[1-10]": 2.53, "[22-1]": 10.73}, "highest_hop": 5, "migration_barrier_eV": {"r²SCAN": 1.63, "PBEsol": 1.65, "RPBE": 1.37}}}], "result": {"in the perfect crystal": {"carried_in_r²SCAN_by": "Ta in place of Cu, with one Cu vacancy", "activation_energy_eV": {"r²SCAN": 1.89, "PBEsol": 1.97, "RPBE": 1.76}}, "along [1-10]": {"carried_in_r²SCAN_by": "Ta in place of Cu, with one Cu vacancy", "activation_energy_eV": {"r²SCAN": 1.69, "PBEsol": 1.77, "RPBE": 1.57}}, "along [22-1]": {"carried_in_r²SCAN_by": "Ta in place of Cu, with one Cu vacancy", "activation_energy_eV": {"r²SCAN": 2.12, "PBEsol": 2.19, "RPBE": 1.87}}, "segregation_energy_eV_negative_if_bound": {"r²SCAN": -0.6, "PBEsol": -0.6, "RPBE": -0.45}, "easiest_top_over_the_lowest_state_in_the_perfect_crystal_eV": {"r²SCAN": 1.09, "PBEsol": 1.17, "RPBE": 1.12}, "easiest_direction_less_the_perfect_crystal_eV": {"r²SCAN": -0.2, "PBEsol": -0.2, "RPBE": -0.19}, "agreement": "The methods agree on the sign. In r²SCAN, PBEsol and RPBE the activation energy is lower along the boundary. They span 0.01 eV, or 5% of the largest.", "with_the_segregation_energy_counted": {"about": "That difference plus the segregation energy is the change in the activation energy of the flux of Ta, while it's dilute and in equilibrium with the perfect crystal. A strongly bound one soon fills its sites, and then gains less.", "easiest_direction_less_the_perfect_crystal_eV": {"r²SCAN": -0.8, "PBEsol": -0.8, "RPBE": -0.64}, "agreement": "The methods agree on the sign. In r²SCAN, PBEsol and RPBE that flux has a lower activation energy along the boundary. They span 0.16 eV, or 20% of the largest."}, "log10_rates": {"about": "The common logarithm of (kT/h) exp(−E/kT), per second, with that activation energy as E. The prefactor is assumed, and entropies and correlation are left out, so it may be off by a few powers of ten.", "at_100_C": {"easiest direction": {"r²SCAN": -9.9, "PBEsol": -11.0, "RPBE": -8.3, "spread": 2.7}, "perfect crystal": {"r²SCAN": -12.6, "PBEsol": -13.7, "RPBE": -10.9, "spread": 2.8}}, "at_400_C": {"easiest direction": {"r²SCAN": 0.5, "PBEsol": -0.1, "RPBE": 1.4, "spread": 1.5}, "perfect crystal": {"r²SCAN": -1.0, "PBEsol": -1.6, "RPBE": -0.0, "spread": 1.6}}}}, "structures": {"of": "Ta in place of Cu, with one Cu vacancy, at the boundary, relaxed in r²SCAN", "cell_A": [[10.1135, 0.0, 0.0], [5.0567, 10.727, 0.0], [0.0, 0.0, 22.9923]], "boundary_at_z_A": 11.5, "symbols": "Cu Cu Cu Cu Cu Cu Cu Cu Cu Cu Cu Cu Cu Cu Cu Cu Cu Cu Cu Cu Cu Cu Cu Cu Cu Cu Cu Cu Cu Cu Cu Cu Cu Cu Cu Cu Cu Cu Cu Cu Cu Cu Cu Cu Cu Cu Cu Cu Cu Cu Cu Cu Cu Cu Cu Cu Cu Cu Cu Cu Cu Cu Cu Cu Cu Cu Cu Cu Cu Cu Cu Cu Cu Cu Cu Cu Cu Cu Cu Cu Cu Cu Cu Cu Cu Cu Cu Cu Cu Cu Cu Cu Cu Cu Cu Cu Cu Cu Cu Cu Cu Cu Cu Cu Cu Cu Cu Cu Cu Cu Cu Cu Cu Cu Cu Cu Cu Cu Cu Cu Cu Cu Cu Cu Cu Cu Cu Cu Cu Cu Cu Cu Cu Cu Cu Cu Cu Cu Cu Cu Cu Cu Cu Cu Cu Cu Cu Cu Cu Cu Cu Cu Cu Cu Cu Cu Cu Cu Cu Cu Cu Cu Cu Cu Cu Cu Cu Cu Cu Cu Cu Cu Cu Cu Cu Cu Cu Cu Cu Cu Cu Cu Cu Cu Cu Cu Cu Cu Cu Cu Cu Cu Cu Cu Cu Cu Cu Cu Cu Cu Cu Cu Cu Cu Cu Cu Cu Cu Cu Cu Cu Cu Cu Cu Ta", "lowest_form_A": [[0.63, 7.99, 0.04], [0.63, 4.64, 0.6], [0.63, 0.58, 1.02], [1.9, 6.6, 1.58], [0.63, 1.24, 21.41], [1.9, 5.94, 21.98], [1.9, 10.0, 22.39], [1.9, 2.62, 22.96], [3.16, 7.99, 0.04], [3.16, 4.64, 0.6], [3.16, 0.58, 1.02], [4.42, 6.6, 1.58], [3.16, 1.24, 21.41], [4.42, 5.94, 21.98], [4.42, 10.0, 22.39], [4.42, 2.62, 22.96], [5.69, 7.99, 0.04], [5.69, 4.64, 0.6], [5.69, 0.58, 1.02], [6.95, 6.6, 1.58], [5.69, 1.24, 21.41], [6.95, 5.94, 21.98], [6.95, 10.0, 22.39], [6.95, 2.62, 22.96], [8.22, 7.99, 0.04], [8.22, 4.64, 0.6], [8.22, 0.58, 1.02], [9.48, 6.6, 1.58], [8.22, 1.24, 21.41], [9.48, 5.94, 21.98], [9.48, 10.0, 22.39], [9.48, 2.62, 22.96], [1.9, 9.21, 2.02], [0.63, 2.74, 2.14], [0.63, 5.03, 3.02], [1.9, 0.83, 3.16], [0.63, 7.46, 3.58], [1.9, 3.26, 4.22], [0.63, 9.76, 4.31], [1.9, 5.72, 5.04], [0.63, 1.41, 5.25], [1.9, 8.04, 5.75], [0.63, 3.94, 6.25], [1.89, 10.35, 6.45], [0.63, 6.31, 7.18], [1.9, 2.07, 7.28], [0.62, 8.62, 7.91], [1.9, 4.46, 8.34], [0.63, 0.3, 8.45], [0.64, 2.57, 9.37], [1.88, 9.54, 9.93], [0.64, 4.7, 10.53], [0.64, 0.66, 10.87], [0.64, 8.17, 11.52], [1.91, 2.65, 11.57], [1.91, 6.1, 12.12], [1.86, 10.26, 12.49], [0.64, 4.12, 13.08], [0.64, 1.52, 13.55], [1.9, 8.02, 13.66], [1.91, 5.7, 14.53], [0.64, 9.92, 14.65], [1.9, 3.27, 15.08], [0.63, 7.47, 15.71], [1.9, 0.98, 15.82], [0.63, 5.0, 16.54], [1.9, 9.32, 16.74], [0.63, 2.69, 17.25], [1.9, 6.77, 17.74], [0.63, 0.37, 17.95], [1.9, 4.4, 18.68], [0.63, 8.63, 18.77], [1.9, 2.11, 19.42], [0.63, 6.2, 19.83], [1.9, 10.4, 19.97], [1.9, 8.11, 20.85], [0.63, 3.85, 20.98], [4.42, 9.21, 2.02], [3.16, 2.74, 2.14], [3.16, 5.03, 3.02], [4.43, 0.83, 3.16], [3.16, 7.46, 3.58], [4.42, 3.26, 4.22], [3.16, 9.75, 4.31], [4.43, 5.72, 5.03], [3.16, 1.41, 5.25], [4.43, 8.03, 5.74], [3.17, 3.93, 6.25], [4.43, 10.35, 6.43], [3.18, 6.3, 7.18], [4.43, 2.09, 7.3], [3.17, 8.62, 7.89], [4.43, 4.49, 8.37], [3.17, 0.29, 8.45], [3.17, 2.56, 9.38], [4.49, 6.84, 9.5], [4.42, 9.45, 9.89], [3.18, 4.69, 10.53], [3.17, 0.66, 10.85], [3.16, 8.19, 11.52], [4.46, 2.58, 11.59], [4.42, 6.12, 12.06], [4.43, 10.18, 12.55], [3.18, 4.1, 13.07], [3.17, 1.51, 13.55], [4.44, 7.99, 13.66], [4.43, 5.69, 14.5], [3.16, 9.91, 14.66], [4.43, 3.27, 15.09], [3.17, 7.47, 15.72], [4.43, 0.98, 15.83], [3.17, 5.0, 16.54], [4.43, 9.32, 16.74], [3.16, 2.69, 17.25], [4.43, 6.77, 17.75], [3.16, 0.37, 17.96], [4.43, 4.4, 18.69], [3.16, 8.63, 18.77], [4.42, 2.11, 19.42], [3.16, 6.2, 19.83], [4.42, 10.4, 19.97], [4.42, 8.11, 20.85], [3.16, 3.85, 20.98], [6.95, 9.21, 2.01], [5.69, 2.74, 2.15], [5.69, 5.03, 3.02], [6.95, 0.83, 3.16], [5.69, 7.46, 3.57], [6.95, 3.26, 4.23], [5.69, 9.75, 4.3], [6.96, 5.72, 5.04], [5.69, 1.41, 5.26], [6.96, 8.02, 5.74], [5.69, 3.94, 6.26], [6.95, 10.33, 6.43], [5.7, 6.3, 7.19], [6.94, 2.1, 7.3], [5.7, 8.59, 7.9], [6.95, 4.49, 8.37], [5.68, 0.31, 8.5], [5.69, 2.52, 9.43], [6.96, 6.84, 9.51], [6.96, 9.45, 9.88], [5.7, 4.68, 10.54], [5.7, 8.15, 11.49], [6.94, 2.59, 11.58], [6.96, 6.11, 12.09], [6.97, 10.17, 12.53], [5.69, 4.11, 13.05], [5.7, 1.54, 13.6], [6.96, 7.99, 13.66], [6.96, 5.69, 14.5], [5.7, 9.9, 14.67], [6.96, 3.27, 15.08], [5.7, 7.46, 15.73], [6.96, 0.97, 15.83], [5.7, 5.0, 16.54], [6.96, 9.32, 16.75], [5.69, 2.69, 17.25], [6.96, 6.77, 17.75], [5.69, 0.37, 17.96], [6.96, 4.4, 18.68], [5.69, 8.63, 18.77], [6.95, 2.11, 19.42], [5.69, 6.2, 19.84], [6.95, 10.4, 19.97], [6.95, 8.11, 20.85], [5.69, 3.85, 20.98], [9.48, 9.21, 2.02], [8.22, 2.74, 2.15], [8.21, 5.03, 3.02], [9.48, 0.83, 3.16], [8.22, 7.46, 3.57], [9.48, 3.25, 4.23], [8.22, 9.75, 4.3], [9.48, 5.72, 5.04], [8.21, 1.41, 5.26], [9.48, 8.03, 5.74], [8.22, 3.94, 6.26], [9.48, 10.35, 6.44], [8.21, 6.3, 7.19], [9.48, 2.09, 7.28], [8.22, 8.6, 7.9], [9.49, 4.51, 8.37], [8.21, 0.32, 8.46], [8.21, 2.59, 9.38], [9.43, 6.85, 9.5], [9.49, 9.47, 9.91], [8.21, 4.72, 10.52], [8.25, 0.68, 10.86], [8.22, 8.15, 11.49], [9.49, 2.67, 11.57], [9.49, 6.11, 12.07], [9.52, 10.24, 12.49], [8.22, 4.12, 13.05], [8.22, 1.52, 13.54], [9.48, 8.02, 13.65], [9.49, 5.7, 14.49], [8.23, 9.91, 14.66], [9.48, 3.27, 15.07], [8.22, 7.46, 15.72], [9.49, 0.98, 15.81], [8.22, 5.0, 16.53], [9.49, 9.32, 16.74], [8.22, 2.69, 17.25], [9.48, 6.78, 17.74], [8.22, 0.37, 17.95], [9.48, 4.4, 18.68], [8.22, 8.63, 18.77], [9.48, 2.11, 19.42], [8.22, 6.2, 19.84], [9.48, 10.4, 19.97], [9.48, 8.11, 20.85], [8.22, 3.85, 20.98], [1.91, 6.87, 9.52]], "top_of_the_easiest_route_A": [[0.63, 7.99, 0.04], [0.63, 4.64, 0.6], [0.63, 0.58, 1.02], [1.9, 6.6, 1.58], [0.63, 1.24, 21.41], [1.9, 5.94, 21.98], [1.9, 10.0, 22.39], [1.9, 2.62, 22.96], [3.16, 7.99, 0.04], [3.16, 4.64, 0.6], [3.16, 0.58, 1.02], [4.42, 6.6, 1.58], [3.16, 1.24, 21.41], [4.42, 5.94, 21.98], [4.42, 10.0, 22.39], [4.42, 2.62, 22.96], [5.69, 7.99, 0.04], [5.69, 4.64, 0.6], [5.69, 0.58, 1.02], [6.95, 6.6, 1.58], [5.69, 1.24, 21.41], [6.95, 5.94, 21.98], [6.95, 10.0, 22.39], [6.95, 2.62, 22.96], [8.22, 7.99, 0.04], [8.22, 4.64, 0.6], [8.22, 0.58, 1.02], [9.48, 6.6, 1.58], [8.22, 1.24, 21.41], [9.48, 5.94, 21.98], [9.48, 10.0, 22.39], [9.48, 2.62, 22.96], [1.9, 9.21, 2.01], [0.63, 2.75, 2.15], [0.62, 5.03, 3.02], [1.9, 0.84, 3.16], [0.62, 7.46, 3.56], [1.9, 3.27, 4.23], [0.63, 9.76, 4.29], [1.88, 5.72, 5.0], [0.64, 1.42, 5.24], [1.88, 8.05, 5.7], [0.65, 3.95, 6.28], [1.89, 10.38, 6.41], [0.65, 6.32, 7.19], [1.9, 2.09, 7.28], [0.65, 8.6, 7.88], [1.94, 4.58, 8.4], [0.63, 0.31, 8.45], [0.65, 2.6, 9.37], [1.92, 9.38, 9.85], [0.67, 4.77, 10.51], [0.62, 0.65, 10.86], [0.66, 8.13, 11.47], [1.89, 2.6, 11.6], [1.94, 6.14, 12.06], [1.88, 10.24, 12.6], [0.64, 4.13, 13.05], [0.64, 1.53, 13.57], [1.87, 8.0, 13.7], [1.9, 5.69, 14.52], [0.62, 9.9, 14.69], [1.9, 3.27, 15.09], [0.63, 7.46, 15.74], [1.9, 0.97, 15.83], [0.63, 5.0, 16.54], [1.9, 9.31, 16.76], [0.63, 2.69, 17.25], [1.9, 6.77, 17.76], [0.63, 0.37, 17.96], [1.9, 4.4, 18.69], [0.63, 8.62, 18.78], [1.9, 2.11, 19.42], [0.63, 6.2, 19.84], [1.9, 10.4, 19.97], [1.9, 8.11, 20.85], [0.63, 3.85, 20.98], [4.42, 9.21, 2.01], [3.16, 2.74, 2.15], [3.16, 5.03, 3.01], [4.42, 0.84, 3.16], [3.16, 7.46, 3.56], [4.42, 3.27, 4.23], [3.16, 9.77, 4.29], [4.44, 5.72, 5.0], [3.16, 1.41, 5.25], [4.45, 8.05, 5.7], [3.16, 3.96, 6.26], [4.44, 10.38, 6.41], [3.16, 6.33, 7.06], [4.43, 2.09, 7.28], [3.17, 8.67, 7.76], [4.39, 4.59, 8.4], [3.16, 0.29, 8.44], [3.16, 2.55, 9.35], [4.41, 9.38, 9.85], [3.17, 4.52, 10.66], [3.17, 0.64, 10.86], [3.17, 8.34, 11.69], [4.44, 2.6, 11.6], [4.39, 6.14, 12.06], [4.45, 10.24, 12.6], [3.16, 4.09, 13.11], [3.16, 1.5, 13.57], [4.46, 8.0, 13.7], [4.43, 5.7, 14.52], [3.16, 9.89, 14.69], [4.43, 3.27, 15.09], [3.16, 7.46, 15.74], [4.43, 0.97, 15.83], [3.16, 5.0, 16.54], [4.43, 9.31, 16.76], [3.16, 2.69, 17.25], [4.43, 6.77, 17.75], [3.16, 0.37, 17.96], [4.43, 4.4, 18.69], [3.16, 8.62, 18.78], [4.42, 2.11, 19.42], [3.16, 6.2, 19.84], [4.42, 10.4, 19.97], [4.42, 8.11, 20.85], [3.16, 3.85, 20.98], [6.95, 9.21, 2.01], [5.69, 2.75, 2.15], [5.7, 5.03, 3.02], [6.95, 0.84, 3.16], [5.7, 7.46, 3.56], [6.95, 3.27, 4.23], [5.7, 9.76, 4.29], [6.96, 5.72, 5.05], [5.69, 1.42, 5.24], [6.96, 8.03, 5.74], [5.68, 3.96, 6.28], [6.96, 10.34, 6.43], [5.68, 6.32, 7.19], [6.95, 2.1, 7.28], [5.69, 8.61, 7.88], [6.94, 4.52, 8.36], [5.7, 0.31, 8.45], [5.68, 2.61, 9.37], [6.9, 6.86, 9.49], [6.95, 9.45, 9.88], [5.66, 4.78, 10.5], [5.72, 0.65, 10.85], [5.67, 8.13, 11.47], [6.96, 2.68, 11.55], [6.95, 6.11, 12.08], [6.96, 10.16, 12.53], [5.68, 4.14, 13.05], [5.69, 1.53, 13.56], [6.97, 7.99, 13.64], [6.96, 5.69, 14.51], [5.71, 9.9, 14.69], [6.96, 3.27, 15.07], [5.7, 7.46, 15.74], [6.96, 0.98, 15.82], [5.7, 5.0, 16.54], [6.96, 9.32, 16.77], [5.69, 2.69, 17.25], [6.96, 6.77, 17.76], [5.69, 0.37, 17.96], [6.96, 4.4, 18.69], [5.69, 8.62, 18.78], [6.95, 2.1, 19.42], [5.69, 6.2, 19.84], [6.95, 10.4, 19.97], [6.95, 8.11, 20.85], [5.69, 3.85, 20.98], [9.48, 9.21, 2.01], [8.22, 2.75, 2.15], [8.22, 5.04, 3.03], [9.48, 0.84, 3.16], [8.22, 7.46, 3.58], [9.48, 3.27, 4.23], [8.22, 9.76, 4.3], [9.48, 5.72, 5.05], [8.22, 1.43, 5.25], [9.48, 8.03, 5.74], [8.22, 3.95, 6.27], [9.49, 10.34, 6.43], [8.22, 6.31, 7.21], [9.49, 2.1, 7.28], [8.22, 8.59, 7.91], [9.5, 4.52, 8.36], [8.22, 0.32, 8.45], [8.22, 2.59, 9.37], [9.56, 6.86, 9.49], [9.5, 9.44, 9.88], [8.22, 4.76, 10.5], [8.22, 0.65, 10.88], [8.22, 8.12, 11.46], [9.49, 2.68, 11.55], [9.5, 6.1, 12.08], [9.49, 10.16, 12.53], [8.22, 4.13, 13.05], [8.22, 1.55, 13.55], [9.48, 7.99, 13.64], [9.49, 5.69, 14.51], [8.22, 9.89, 14.68], [9.48, 3.27, 15.07], [8.22, 7.46, 15.72], [9.48, 0.98, 15.82], [8.22, 5.0, 16.53], [9.48, 9.32, 16.77], [8.22, 2.69, 17.25], [9.48, 6.77, 17.76], [8.22, 0.37, 17.95], [9.48, 4.4, 18.69], [8.22, 8.62, 18.78], [9.48, 2.1, 19.42], [8.22, 6.2, 19.84], [9.48, 10.4, 19.97], [9.48, 8.11, 20.85], [8.22, 3.84, 20.98], [3.16, 6.84, 9.61]]}, "notes_on_the_results": {"doubts": ["For Ta as an interstitial, or on a site beside an interstitial Cu atom, at the boundary: in this narrow cell it can travel through its periodic image, by a closed row of displaced atoms or by leaving a part of itself behind, which is no lone defect's route. Such forms, and the hops whose proposed paths do so, were set aside. ", "For Ta as an interstitial, or on a site beside an interstitial Cu atom, at the boundary: the host can rebuild around it into a structure that is 0.13 eV lower in r²SCAN, at the relaxations' settings. That was set aside, so its forms here are only metastable, and a route through rebuilt ones might have a lower top.", "For Ta as an interstitial, or on a site beside an interstitial Cu atom, at the boundary: its highest hop along [1-10] moves 6 atoms at once, by 10.4 Å in all, in a cell only 10.1 Å wide, so its barrier may depend on that width.", "For Ta as an interstitial, or on a site beside an interstitial Cu atom, at the boundary: its highest hop along [22-1] moves 8 atoms at once, by 14.1 Å in all, in a cell only 10.1 Å wide, so its barrier may depend on that width."]}, "run_times": ["search for forms and paths on the learned potential PET-MAD, 23 runs (107 to 217 atoms): 1 to 4,444 s each on 8 vCPUs (AMD EPYC, AMD EPYC 9755).", "search for forms and paths on the learned potential PET-MAD, 3 runs (215 to 217 atoms): 2,811 to 16,773 s each on 16 vCPUs (AMD EPYC 9755).", "force constants on the learned potential PET-MAD, from which DFT's optimiser starts, 43 runs (215 to 217 atoms): 79 to 702 s each on 8 vCPUs (AMD EPYC 9755).", "r²SCAN relaxations of forms, paths and saddles in the DFT code, 49 runs (215 to 217 atoms): 15 to 302 s each on one H100.", "r²SCAN single point, with a search for lower electronic states, in the DFT code, 21 runs (215 to 217 atoms): 44 to 62 s each on one H100.", "PBEsol stresses of the perfect crystal, for its lattice, in the DFT code (1 atoms): 4 s on 16 vCPUs (AMD EPYC).", "PBEsol single point, with a search for lower electronic states, in the DFT code, 9 runs (215 to 217 atoms): 32 to 35 s each on one H100.", "RPBE stresses of the perfect crystal, for its lattice, in the DFT code (1 atoms): 5 s on 16 vCPUs (AMD EPYC).", "RPBE single point, with a search for lower electronic states, in the DFT code, 9 runs (215 to 217 atoms): 35 to 52 s each on one H100.", "r²SCAN single point, with a search for lower electronic states, in the DFT code, 7 runs (107 to 216 atoms): 23 to 57 s each on one H200.", "PBEsol single point, with a search for lower electronic states, in the DFT code, 5 runs (107 to 216 atoms): 18 to 32 s each on one H200.", "RPBE single point, with a search for lower electronic states, in the DFT code, 5 runs (107 to 216 atoms): 18 to 31 s each on one H200.", "r²SCAN relaxations of forms, paths and saddles in the DFT code, 8 runs (107 to 108 atoms): 240 to 584 s each on 8 vCPUs (AMD EPYC, Intel Xeon).", "r²SCAN single point, with a search for lower electronic states, in the DFT code (108 atoms): 371 s on 16 vCPUs (AMD EPYC).", "PBEsol single point, with a search for lower electronic states, in the DFT code (108 atoms): 311 s on 8 vCPUs (AMD EPYC).", "RPBE single point, with a search for lower electronic states, in the DFT code (108 atoms): 339 s on 8 vCPUs (AMD EPYC)."]}